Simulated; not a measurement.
{"formula": "Ni2Pt8Au", "space_group": "C2/m", "property": "Mössbauer parameters", "of": {"nucleus": "197Au"}, "method": {"name": "r²SCAN", "program": "dft", "known_error": "Those of linear gold(I) were 11 to 38% too small, and those of square-planar gold(III) up to 1.9 mm/s off, most of all where the measured one is near zero. These runs use the DFT code's usual PAW data, as the ground state did."}, "notes": ["The hyperfine field rests on the calculated magnetic order, leaves out its orbital and dipolar parts, which can be as large, and isn't given as a value. It has hardly been tested at this nucleus, and may be several times off.", "Spin–orbit coupling is left out, which can move the gradients at and beside Pt and Au. In our tests it moved some heavy elements' by next to nothing, and Bi's in Bi₂Se₃ by over half.", "The gradients are those of the magnetic state, whose order, uneven filling of the orbitals or slight distortion can give a site a gradient or an asymmetry that the structure's symmetry forbids.", "The remaining notes are on the crystal's structure and ground state.", "r²SCAN can give a metal moments that are too large, or that the real one lacks, and can choose the wrong order."], "structure": {"cell": {"a": 14.109, "b": 3.87, "c": 6.212, "beta": 106.05}, "sites": [["Ni", "4i", 0.2724, 0, 0.3602], ["Pt", "4i", 0.0991, 0, 0.4641], ["Pt", "4i", 0.1839, 0, 0.919], ["Pt", "4i", 0.3537, 0, 0.7924], ["Pt", "4i", 0.451, 0, 0.2769], ["Au", "2a", 0, 0, 0]], "relaxed_in": "r²SCAN", "starting_structure": "a calculated one from the Alexandria database"}, "values": {"sites": {"Au": {"isomer_shift_mm_per_s": null, "quadrupole_splitting_mm_per_s": 0.34, "Vzz_1e21_V_per_m2": 2.97, "asymmetry": 0.64, "Vzz_axis": "along b", "contact_hyperfine_field_T": null}}}, "ground_state": {"method": "r²SCAN", "program": "dft", "energy_above_hull_meV_per_atom": 36, "magnetic_order": "ferromagnetic"}, "notes_on_the_results": {"notes": ["The parameters are for atoms at rest. Velocities are for the γ ray of 77.3 keV. The splitting has the sign of eQVzz, for the ground level's tabulated quadrupole moment Q of +547 mb (Stone, IAEA, INDC(NDS)-0833, 2021).", "At Au the isomer shift comes out as +0.13 mm/s.", "At Au the calculation gives a contact hyperfine field of −33.6 T, counted as positive along the crystal's net spin moment.", "By Löwdin's projections in the DFT code, Au's d orbitals hold 9.66 electrons, and dxy + dx²−y² − (dxz + dyz)/2 − dz² is −0.02, with z along the axis of Vzz. These counts move charge from anions to cations, so they compare only between sites with like neighbours, and to about 0.03 electron. A positive imbalance makes Vzz more positive, but uneven p orbitals, which aren't counted, often outweigh it.", "The isomer shift is against a source in Pt, from the density at the nucleus by a straight line that is fitted to the measured shifts of 12 sites. It misses those by nearly a fifth of their range, so the shift isn't given as a value."]}, "run_times": {"this_property": ["r²SCAN single point with electric field gradients (11 atoms, 1,250 k-points, spin-polarised): 3.6 min on 16 vCPUs (Intel Xeon).", "r²SCAN single point with electric field gradients on a coarser k-mesh as a check (11 atoms, 600 k-points, spin-polarised): 2.1 min on 16 vCPUs (Intel Xeon).", "r²SCAN single point (11 atoms, 588 k-points, spin-polarised): 1.7 min on 16 vCPUs (AMD EPYC).", "Together these used 2.0 vCPU-hours."]}}